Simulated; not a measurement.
{"formula": "C16H12I2MnN8", "space_group": "C2/c", "property": "Bader charges", "method": {"name": "r²SCAN+rVV10, with Bader's analysis of the density", "program": "our DFT code", "known_error": "In our tests on over 100 crystals, our DFT code's and VASP's mean charges of an element differed by 0.01 e in the median, and by about 0.3 e at most, in perchlorates, where our DFT code's match a calculation with all the electrons."}, "notes": ["Sites are numbered by element in the order of the structure's list, and are given only where an element's atoms differ by 0.05 e or more.", "A Bader charge is not an oxidation state: in a salt it's usually smaller, and in an alloy it also counts how the atoms share the space.", "Our own script averages the atoms' charges, and gives any maximum of the density on a bond between two like atoms of a non-metal or metalloid to those atoms.", "The values leave out spin–orbit coupling.", "The remaining notes are on the crystal's structure and ground state.", "Without a U, the gap in r²SCAN+rVV10 of a compound with moments on an open d shell can be several times too narrow.", "r²SCAN+rVV10 can choose the wrong magnetic order, or give one to a crystal that really has none."], "caution": "The crystal's structure or ground state is in some doubt; see the notes after the results.", "values": {"mean_charges_e": {"Mn": 1.37, "C": 0.56, "N": -1.3, "H": 0.12, "I": -0.66}, "charges_of_unlike_sites_e": {"C1": 1.18, "C2": -0.01, "C3": 0.57, "C4": 0.53, "C5": 0.55, "C6": 1.16, "C7": -0.03, "C8": 0.55, "N1": -1.25, "N2": -1.35, "N3": -1.35, "N4": -1.26, "H1": 0.1, "H2": 0.11, "H3": 0.12, "H4": 0.12, "H5": 0.08, "H6": 0.16}, "mean_basin_volumes_Å3": {"Mn": 12.0, "C": 9.6, "N": 14.6, "H": 6.5, "I": 54.0}}, "structure": {"cell": {"a": 8.176, "b": 13.764, "c": 17.197, "beta": 97.85}, "sites": [["Mn", "4e", 0, 0.2051, 0.25], ["C", "8f", 0.0117, 0.358, 0.3852], ["C", "8f", 0.0217, 0.267, 0.5812], ["C", "8f", 0.0623, 0.1897, 0.5357], ["C", "8f", 0.1432, 0.2999, 0.6391], ["C", "8f", 0.1776, 0.4585, 0.0726], ["C", "8f", 0.1794, 0.3147, 0.3971], ["C", "8f", 0.2086, 0.0669, 0.8632], ["C", "8f", 0.2413, 0.366, 0.1885], ["N", "8f", 0.0256, 0.421, 0.0617], ["N", "8f", 0.0901, 0.3275, 0.1779], ["N", "8f", 0.2069, 0.2412, 0.349], ["N", "8f", 0.2116, 0.1493, 0.5457], ["H", "8f", 0.0263, 0.159, 0.0109], ["H", "8f", 0.0988, 0.301, 0.9269], ["H", "8f", 0.0862, 0.0351, 0.8536], ["H", "8f", 0.1218, 0.3593, 0.6781], ["H", "8f", 0.1767, 0.1584, 0.7603], ["H", "8f", 0.2059, 0.4895, 0.5287], ["I", "8f", 0.197, 0.0797, 0.1713]], "relaxed_in": "r²SCAN+rVV10", "starting_structure": "a measured one from the Crystallography Open Database"}, "ground_state": {"method": "r²SCAN+rVV10", "program": "our DFT code", "energy_above_hull_meV_per_atom": 232, "magnetic_order": "ferromagnetic", "kind_of_order_is_decided_in_this_method": false}, "notes_on_the_results": {"notes": ["The basins leave out 2% of the cell, where the density is under 0.001 electrons per bohr³.", "The remaining notes are on the crystal's structure and ground state.", "Its volume ends 5% smaller than in the measured structure from which it began. The calculation leaves out thermal and zero-point expansion.", "The magnetic order is undecided, since the lowest states are too close to rank with confidence. The spins lie 8.0 Å or more apart and hardly couple, so they would be paramagnetic at all but the lowest temperatures."]}, "run_times": {"this_property": ["Our DFT code, r²SCAN+rVV10 single point with Bader charges (78 atoms, 50 k-points, spin-polarised): 77 s on 16 vCPUs (AMD EPYC)."]}}